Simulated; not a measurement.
{"formula": "Pu(TeO3)2", "space_group": "P2_1/c", "property": "magnetic ground state among collinear orders", "method": {"name": "r²SCAN+U (U = 1 eV on Pu)", "program": "dft", "known_error": "Our tests don't give its error for the magnetic order of a compound of Np or Pu, and it can choose the wrong order, or give one to a crystal that really has none."}, "notes": ["The moments are spins alone, and a site's is that within a sphere whose radius is about 0.4 of its atom's shortest bond.", "The values with spin–orbit coupling rest on a further run, with no atom moved and the spins started along c. All the others leave it out. A small change in an actinide's spin doesn't show that the coupling matters little.", "The moments on plutonium are the spins alone, without the orbital moment, which opposes the spin and is usually as large or larger. The real moments on plutonium, and their order, may be quite different, or they may vanish."], "caution": "Some of these results are doubtful; see the notes after them.", "structure": {"cell": {"a": 7.01, "b": 11.145, "c": 8.51, "beta": 123.99}, "sites": [["Pu", "4e", 0.2456, 0.0913, 0.0007], ["Te", "4e", 0.2246, 0.0784, 0.4585], ["Te", "4e", 0.3002, 0.7228, 0.5723], ["O", "4e", 0.0399, 0.0152, 0.7084], ["O", "4e", 0.0614, 0.2236, 0.4004], ["O", "4e", 0.1208, 0.5915, 0.561], ["O", "4e", 0.3413, 0.1088, 0.309], ["O", "4e", 0.4908, 0.5969, 0.5807], ["O", "4e", 0.4741, 0.7524, 0.3343]], "relaxed_in": "r²SCAN+U (U = 1 eV on Pu)", "starting_structure": "a measured one from the Crystallography Open Database"}, "values": {"magnetic_order": "ferromagnetic", "kind_of_order_is_decided_in_this_method": false, "net_moment_μB_per_formula_unit": 4.0, "magnetisation_T": 0.34, "site_moments_μB": {"Pu": 3.56}, "with_spin_orbit": {"sizes_of_spin_moments_μB": {"Pu": 3.4}, "net_spin_moment_μB_per_formula_unit": 3.84}, "without_it_on_the_same_k_points": {"sizes_of_spin_moments_μB": {"Pu": 3.56}, "net_spin_moment_μB_per_formula_unit": 4.0}, "list_of_orders": [{"order": "spins opposed in all of the Pu–Pu pairs at 3.99 Å, none at 4.11 Å and all at 5.53 Å", "energy_meV_per_magnetic_atom": -0.3}, {"order": "spins opposed in all of the Pu–Pu pairs at 3.99 Å, none at 4.11 Å and none at 5.53 Å", "energy_meV_per_magnetic_atom": -0.3}, {"order": "spins opposed in all of the Pu–Pu pairs at 3.99 Å, none at 4.11 Å and half at 5.53 Å", "energy_meV_per_magnetic_atom": -0.1}, {"order": "parallel spins", "energy_meV_per_magnetic_atom": 0}]}, "ground_state": {"method": "r²SCAN+U", "program": "dft", "energy_above_hull_meV_per_atom": 2}, "notes_on_the_results": {"notes": ["By their coarse meshes of k-points, the list's energies can be several meV off.", "The lowest orders that were compared lie within 1 meV per magnetic atom of each other, so in this method the crystal would order only below about 10 K, if at all, unless other pairs of spins couple more strongly.", "The magnetic order is undecided, since the lowest states are too close to rank with confidence. One of them has opposed spins and no net moment, and the values are for another.", "No state is clearly lower than this one, of those found from 13 collinear starts. The list's distances and energies, per Pu, are from rougher runs with fewer k-points, on the structure relaxed from parallel spins. With the full k-points, and relaxed only where that promised a gain, the best other state lies 0.1 meV per Pu lower. That is so slight that parallel spins are shown by convention. The gap depends on the order: in r²SCAN+U and on the same k-points, another state, with opposed spins and no net moment, has a gap that is 0.15 eV wider. In the rougher runs, an opposed order at +0.7 meV per Pu has a gap in r²SCAN+U that is 0.21 eV wider than parallel spins'. The list leaves out further states, from +0.1 up.", "The electrons with a U may settle in several states, and this is the lowest that a search found in this cell.", "The ground state's band edges weren't searched for again with spin–orbit coupling, so its gap with that may be too wide."]}}